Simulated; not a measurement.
{"formula": "NbBO4", "space_group": "I4_1/amd", "property": "infrared spectrum", "method": {"name": "r²SCAN, from the harmonic vibrations at Γ and the Born charges", "program": "dft", "known_error": "In our tests of r²SCAN on 200 measured infrared and Raman lines of 41 crystals, half of the frequencies were within 1.6% and nine in ten within 7%, soft ones worst, but no intensity was compared with a measurement."}, "notes": ["By symmetry, the optical modes are 2A1g + 4B1g + B2g + 5Eg, seen in Raman spectra alone; 3A2u + 4Eu, seen in infrared spectra alone; and A1u + A2g + B1u + 2B2u, seen in neither.", "The lines are at their harmonic, transverse frequencies. Stability away from Γ wasn't calculated. Only some are described one by one, mostly the strongest. Intensities are areas, averaged over directions and for a mole of the formula as it's written. A relative one has the largest as 100, and is null where symmetry forbids the line. Brackets give the direction of the field that is absorbed. Only the main shares of the kinetic energy are given. A line with no motion named may still stretch bonds.", "The remaining notes are on the crystal's structure and ground state.", "In a wide-gap oxide of Ti, V, Nb, Ta, Mo or W, the gap in r²SCAN is typically 0 to 15% below the measured edge of absorption, by our tests."], "values": {"infrared_active_lines": 7, "strongest_line_cm-1": 819, "its_intensity_km_per_mol": 3316, "total_intensity_km_per_mol": 9206, "highest_polar_longitudinal_frequency_cm-1": 1143, "lines": [{"frequency_cm-1": 150, "symmetry": "B1u", "relative_intensity": null, "raman_active": false, "kinetic_energy": "O 100%", "motion": "turns BO₄ groups"}, {"frequency_cm-1": 311, "symmetry": "Eu (⊥ c)", "relative_intensity": 59, "raman_active": false, "kinetic_energy": "O 55%, Nb 42%"}, {"frequency_cm-1": 466, "symmetry": "A2u (∥ c)", "relative_intensity": 37, "raman_active": false, "kinetic_energy": "O 60%, Nb 40%", "motion": "stretches Nb–O"}, {"frequency_cm-1": 486, "symmetry": "Eu (⊥ c)", "relative_intensity": 15, "raman_active": false, "kinetic_energy": "O 97%", "motion": "turns BO₄ groups"}, {"frequency_cm-1": 574, "symmetry": "Eu (⊥ c)", "relative_intensity": 8, "raman_active": false, "kinetic_energy": "O 91%", "motion": "bends BO₄ groups"}, {"frequency_cm-1": 819, "symmetry": "Eu (⊥ c)", "relative_intensity": 100, "raman_active": false, "kinetic_energy": "B 81%, O 19%", "motion": "stretches B–O antisymmetrically"}, {"frequency_cm-1": 938, "symmetry": "A2u (∥ c)", "relative_intensity": 59, "raman_active": false, "kinetic_energy": "B 83%, O 16%", "motion": "stretches B–O antisymmetrically"}, {"frequency_cm-1": 986, "symmetry": "A1g", "relative_intensity": null, "raman_active": true, "kinetic_energy": "O 100%", "motion": "stretches B–O symmetrically"}], "all_absorbing_lines_cm-1": [311, 466, 486, 574, 741, 819, 938], "their_relative_intensities": [59, 37, 15, 8, 1, 100, 59]}, "structure": {"origin_choice": 2, "cell": {"a": 6.238, "c": 5.474}, "sites": [["Nb", "4a", 0, 0.75, 0.125], ["B", "4b", 0, 0.25, 0.375], ["O", "16h", 0, 0.0719, 0.2]], "relaxed_in": "r²SCAN", "starting_structure": "a measured one from the Crystallography Open Database"}, "ground_state": {"method": "r²SCAN", "program": "dft", "energy_above_hull_meV_per_atom": 0, "magnetic_order": "none"}, "notes_on_the_results": {"notes": ["The Born charges, as means over directions and each element's atoms, are 6.28 for Nb, 3.23 for B and −2.38 for O."]}, "run_times": {"this_property": ["r²SCAN DFPT Γ-point phonons, permittivity and Born charges with their ground state (12 atoms, 5×5×5 k-mesh, 6×6×6 k-mesh for the field's response in a reduced basis): 2.6 min on 16 vCPUs (AMD EPYC)."]}}